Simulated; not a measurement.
{"formula": "Ti10GeBi6", "space_group": "P-31m", "property": "electric field gradients and quadrupole couplings", "method": {"name": "r²SCAN", "program": "dft", "known_error": "In our tests on 74 crystals, none a known magnet or with a U, 83 quadrupole couplings lay typically 10% from the measured ones, but small ones can be far off, and in four salts with nearly degenerate d orbitals Fe's Mössbauer splittings were mostly 1.6 to 3 times too large."}, "notes": ["The gradients are for atoms at rest. Vzz is the tensor's principal value of largest size. A coupling is the size of eQVzz/h, for the isotope's tabulated quadrupole moment Q (Stone, IAEA, INDC(NDS)-0833, 2021, and for Bi arXiv:2503.19488). A site's number counts its element's sites in the structure's order. The gradients are calculated with harder PAW data than usual, which can change the gradients at elements other than Bi by about a tenth.", "Spin–orbit coupling is left out, which can move the gradients at and beside Bi. In our tests it moved some heavy elements' by next to nothing, and Bi's in Bi₂Se₃ by over half.", "The gradients are those of the magnetic state, whose order, uneven filling of the orbitals or slight distortion can give a site a gradient or an asymmetry that the structure's symmetry forbids. Where it makes a site's atoms differ, the largest is given. An NQR line leaves out the hyperfine field of that order, which would split it."], "caution": "Some of these results are doubtful; see the notes after them.", "values": {"sites": {"Ti1": {"Vzz_1e21_V_per_m2": -3.7, "asymmetry": 0.0, "isotope": "49Ti", "quadrupole_coupling_size_MHz": 22.1, "highest_NQR_line_MHz": 4.73}, "Ti2": {"Vzz_1e21_V_per_m2": -3.04, "asymmetry": 0.0, "isotope": "49Ti", "quadrupole_coupling_size_MHz": 18.2, "highest_NQR_line_MHz": 3.89}, "Ti3": {"Vzz_1e21_V_per_m2": -1.66, "asymmetry": 0.52, "isotope": "49Ti", "quadrupole_coupling_size_MHz": 9.94, "highest_NQR_line_MHz": 2.07}, "Ge": {"Vzz_1e21_V_per_m2": -3.18, "asymmetry": 0.0, "isotope": "73Ge", "quadrupole_coupling_size_MHz": 15.1, "highest_NQR_line_MHz": 2.51}, "Bi": {"Vzz_1e21_V_per_m2": 21.8, "asymmetry": 0.97, "Vzz_axis": "towards a neighbouring Ti", "isotope": "209Bi", "quadrupole_coupling_size_MHz": 222, "highest_NQR_line_MHz": 34.0}}}, "structure": {"cell": {"a": 8.296, "c": 5.609}, "sites": [["Ti", "2c", "1/3", "2/3", 0], ["Ti", "2d", "1/3", "2/3", 0.5], ["Ti", "6k", 0.2531, 0, 0.2658], ["Ge", "1a", 0, 0, 0], ["Bi", "6k", 0.388, 0, 0.7513]], "relaxed_in": "r²SCAN", "starting_structure": "a calculated one from the Alexandria database"}, "ground_state": {"method": "r²SCAN", "program": "dft", "energy_above_hull_meV_per_atom": 69, "magnetic_order": "ferrimagnetic", "kind_of_order_is_decided_in_this_method": false}, "notes_on_the_results": {"notes": ["By Löwdin's projections, Bi's p orbital along the axis of Vzz holds 1.20 electrons, and the two across it 1.28 each on average. These counts move charge from anions to cations, so they compare only between sites with like neighbours, and to about 0.03 electron. In our tests an imbalance of under 0.2 electron followed the gradient poorly.", "At Ti1, Ti2, Ti3 and Ge, a coarser mesh of k-points may change the gradient by up to a quarter, or by 0.04 × 10²¹ V/m² where it is small.", "Where the asymmetry is near 1, Vzz's sign and axis say little.", "The remaining notes are on the crystal's structure and ground state.", "The magnetic order is undecided, since the lowest states are too close to rank with confidence. DFT often gives a metal weak moments that the real one lacks, so this one's may not be real."]}, "run_times": {"this_property": ["r²SCAN single point with electric field gradients, 2 runs (17 atoms, spin-polarised, 800 eV cutoff): 6.5 min (588 k-points) and 7.0 min (324 k-points) on 16 vCPUs (Intel Xeon).", "r²SCAN single point (17 atoms, 324 k-points, spin-polarised): 2.1 min on 16 vCPUs (Intel Xeon).", "Together these used 4.2 vCPU-hours."]}}